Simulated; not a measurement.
{"material": "amorphous Ba₀.₆Si₀.₄O₁.₄ on 4H-SiC", "family": "amorphous insulators on GaN and silicon carbide", "design": {"channel": "4H-SiC", "host": "Ba", "guest": "Si", "share": 0.4, "nitrogen": 0}, "what": "one periodic stack of amorphous Ba₀.₆Si₀.₄O₁.₄ and 4H-SiC(0001), with two interfaces", "formula": "Ba24C120H24O68Si136", "method": "Quenched from the melt with the learned potential PET-MAD, and partly relaxed in r²SCAN with the channel's inner planes held. The barriers use this stack's line-up, HSE06 edges for the channel, and dielectric-dependent PBE0 edges for the vibrating glass. The channel is two mirrored halves, whose backs are capped with hydrogen and face each other across a gap.", "check_against_measurements": {"summary": "Barriers for holes were compared with 18 photoemission values from three groups, mostly of simple oxides on GaN. A change of insulator within one group's values was 0.63 eV off, against 1.03 eV for predicting no change, but among the metal oxides alone it was hardly better than predicting no change. Barriers for electrons failed the same check (1.6 eV off, no better than no change), and oxynitrides, the interface's own dipole and the other properties are unchecked.", "properties": {"barrier for holes": {"bar": "missed, with an error in a change of 0.63 eV, where 0.5 was allowed and predicting no change gives 1.03", "least_change_taken_as_resolved": "0.65 eV"}}, "failed": {"barrier for electrons": "an error in a change of 1.63 eV, against a bar of 0.50 and 1.60 for predicting no change"}}, "known_limit": "Against 12 measured cases on GaN and SiC, ten of this method's conduction edges were within about 0.8 eV, as often high as low. MgO's was about 3 eV too low, and that of an oxide of Al and Ti 1.5 eV too high. So a change in the barrier for electrons between insulators was no better than predicting none.", "caveats": ["By our own rule, a cell is partly crystallised if its cations' strongest Bragg peak is over half a perfect crystal's. Glassy ones have 0.15 to 0.4 of it, and some lie between.", "The hybrid's gaps of these glasses can miss those of real films by about 2 eV either way. Silica's is 9.9 eV against a measured 8.9 (Afanas'ev and Stesmans, 2000), and MgO's barriers on GaN are 2.3 eV for holes and 0.1 for electrons, against a measured 1.2 and 2.8 (Supardan and colleagues, 2019)."], "quench_ps": 13.8, "partly_crystallised": false, "strongest_bragg_peak_of_the_cations": 0.179, "barriers_ev": {"electrons": 0.156, "holes": 2.987}, "r2scan_gap_at_one_k_point_ev": 1.716, "largest_force_left_ev_angstrom": 0.055, "structure_from_learned_potential": {"lattice_angstrom": [[9.228, 5.328, 0.0], [-9.228, 5.328, 0.0], [0.0, 0.0, 51.562]], "sites_fractional": [["Si", 0.993, 0.4971, 0.5322], ["Si", 0.1623, 0.832, 0.5342], ["Si", 0.9968, 0.9988, 0.5339], ["Si", 0.1656, 0.3335, 0.5327], ["Si", 0.3327, 0.6669, 0.5311], ["Si", 0.3378, 0.166, 0.5339], ["Si", 0.4982, 0.505, 0.5311], ["Si", 0.6657, 0.8338, 0.5297], ["Si", 0.4993, 0.9995, 0.5335], ["Si", 0.6663, 0.3349, 0.5204], ["Si", 0.8222, 0.6576, 0.5315], ["Si", 0.8356, 0.1726, 0.5334], ["C", 0.1642, 0.6657, 0.5207], ["C", 0.3322, 0.9982, 0.5206], ["C", 0.1679, 0.1651, 0.521], ["C", 0.3315, 0.5001, 0.5189], ["C", 0.4985, 0.8347, 0.519], ["C", 0.4987, 0.3369, 0.5195], ["C", 0.6633, 0.6666, 0.518], ["C", 0.8327, 0.0032, 0.5202], ["C", 0.6654, 0.1663, 0.5193], ["C", 0.8331, 0.501, 0.517], ["C", 0.9941, 0.8293, 0.5208], ["C", 0.9995, 0.3341, 0.5195], ["Si", 0.1665, 0.6667, 0.4835], ["Si", 0.332, 0.9988, 0.4837], ["Si", 0.1663, 0.1654, 0.4838], ["Si", 0.3327, 0.5003, 0.4827], ["Si", 0.499, 0.8334, 0.4827], ["Si", 0.4979, 0.3339, 0.4819], ["Si", 0.6662, 0.6671, 0.4822], ["Si", 0.8343, 0.0011, 0.4833], ["Si", 0.6666, 0.1649, 0.482], ["Si", 0.8351, 0.5017, 0.4811], ["Si", 0.9993, 0.8333, 0.4837], ["Si", 0.0004, 0.3333, 0.4832], ["C", 0.1667, 0.5, 0.4706], ["C", 0.3333, 0.8333, 0.4706], ["C", 0.1667, 1.0, 0.4706], ["C", 0.3333, 0.3333, 0.4706], ["C", 0.5, 0.6667, 0.4706], ["C", 0.5, 0.1667, 0.4706], ["C", 0.6667, 0.5, 0.4706], ["C", 0.8333, 0.8333, 0.4706], ["C", 0.6667, 1.0, 0.4706], ["C", 0.8333, 0.3333, 0.4706], ["C", 0.0, 0.6667, 0.4706], ["C", 0.0, 0.1667, 0.4706], ["Si", 0.1667, 0.5, 0.4338], ["Si", 0.3333, 0.8333, 0.4338], ["Si", 0.1667, 1.0, 0.4338], ["Si", 0.3333, 0.3333, 0.4338], ["Si", 0.5, 0.6667, 0.4338], ["Si", 0.5, 0.1667, 0.4338], ["Si", 0.6667, 0.5, 0.4338], ["Si", 0.8333, 0.8333, 0.4338], ["Si", 0.6667, 1.0, 0.4338], ["Si", 0.8333, 0.3333, 0.4338], ["Si", 0.0, 0.6667, 0.4338], ["Si", 0.0, 0.1667, 0.4338], ["C", 0.1667, 0.6667, 0.4216], ["C", 0.3333, 0.0, 0.4216], ["C", 0.1667, 0.1667, 0.4216], ["C", 0.3333, 0.5, 0.4216], ["C", 0.5, 0.8333, 0.4216], ["C", 0.5, 0.3333, 0.4216], ["C", 0.6667, 0.6667, 0.4216], ["C", 0.8333, 0.0, 0.4216], ["C", 0.6667, 0.1667, 0.4216], ["C", 0.8333, 0.5, 0.4216], ["C", 0.0, 0.8333, 0.4216], ["C", 0.0, 0.3333, 0.4216], ["Si", 0.1667, 0.6667, 0.385], ["Si", 0.3333, 0.0, 0.385], ["Si", 0.1667, 0.1667, 0.385], ["Si", 0.3333, 0.5, 0.385], ["Si", 0.5, 0.8333, 0.385], ["Si", 0.5, 0.3333, 0.385], ["Si", 0.6667, 0.6667, 0.385], ["Si", 0.8333, 0.0, 0.385], ["Si", 0.6667, 0.1667, 0.385], ["Si", 0.8333, 0.5, 0.385], ["Si", 0.0, 0.8333, 0.385], ["Si", 0.0, 0.3333, 0.385], ["C", 1.0, 0.5, 0.3729], ["C", 0.1667, 0.8333, 0.3729], ["C", 0.0, 0.0, 0.3729], ["C", 0.1667, 0.3333, 0.3729], ["C", 0.3333, 0.6667, 0.3729], ["C", 0.3333, 0.1667, 0.3729], ["C", 0.5, 0.5, 0.3729], ["C", 0.6667, 0.8333, 0.3729], ["C", 0.5, 1.0, 0.3729], ["C", 0.6667, 0.3333, 0.3729], ["C", 0.8333, 0.6667, 0.3729], ["C", 0.8333, 0.1667, 0.3729], ["Si", 1.0, 0.5, 0.3362], ["Si", 0.1667, 0.8333, 0.3362], ["Si", 0.0, 0.0, 0.3362], ["Si", 0.1667, 0.3333, 0.3362], ["Si", 0.3333, 0.6667, 0.3362], ["Si", 0.3333, 0.1667, 0.3362], ["Si", 0.5, 0.5, 0.3362], ["Si", 0.6667, 0.8333, 0.3362], ["Si", 0.5, 1.0, 0.3362], ["Si", 0.6667, 0.3333, 0.3362], ["Si", 0.8333, 0.6667, 0.3362], ["Si", 0.8333, 0.1667, 0.3362], ["C", 0.1667, 0.6667, 0.3239], ["C", 0.3333, 0.0, 0.3239], ["C", 0.1667, 0.1667, 0.3239], ["C", 0.3333, 0.5, 0.3239], ["C", 0.5, 0.8333, 0.3239], ["C", 0.5, 0.3333, 0.3239], ["C", 0.6667, 0.6667, 0.3239], ["C", 0.8333, 0.0, 0.3239], ["C", 0.6667, 0.1667, 0.3239], ["C", 0.8333, 0.5, 0.3239], ["C", 0.0, 0.8333, 0.3239], ["C", 0.0, 0.3333, 0.3239], ["H", 0.1667, 0.6667, 0.3032], ["H", 0.3333, 0.0, 0.3032], ["H", 0.1667, 0.1667, 0.3032], ["H", 0.3333, 0.5, 0.3032], ["H", 0.5, 0.8333, 0.3032], ["H", 0.5, 0.3333, 0.3032], ["H", 0.6667, 0.6667, 0.3032], ["H", 0.8333, 0.0, 0.3032], ["H", 0.6667, 0.1667, 0.3032], ["H", 0.8333, 0.5, 0.3032], ["H", 0.0, 0.8333, 0.3032], ["H", 0.0, 0.3333, 0.3032], ["Si", 0.997, 0.4992, 0.0001], ["Si", 0.1664, 0.8354, 0.0003], ["Si", 0.0017, 0.0045, 0.0008], ["Si", 0.1641, 0.3339, 0.9983], ["Si", 0.3347, 0.6656, 0.0068], ["Si", 0.3336, 0.1683, 0.9972], ["Si", 0.5034, 0.5021, 0.9975], ["Si", 0.6727, 0.8365, 0.0011], ["Si", 0.4989, 0.0011, 0.9968], ["Si", 0.6665, 0.3345, 0.9978], ["Si", 0.835, 0.6667, 0.0017], ["Si", 0.8318, 0.1669, 0.0013], ["C", 0.1669, 0.6669, 0.0123], ["C", 0.3336, 0.0, 0.011], ["C", 0.1678, 0.1696, 0.0118], ["C", 0.3346, 0.4989, 0.0119], ["C", 0.502, 0.8348, 0.0114], ["C", 0.5004, 0.3352, 0.011], ["C", 0.6679, 0.6677, 0.012], ["C", 0.8346, 0.0022, 0.0138], ["C", 0.6638, 0.1656, 0.0115], ["C", 0.8333, 0.5, 0.0128], ["C", 0.0014, 0.8361, 0.0127], ["C", 0.9988, 0.3351, 0.0119], ["Si", 0.1661, 0.6666, 0.0495], ["Si", 0.3339, 0.0012, 0.0479], ["Si", 0.1672, 0.1674, 0.0482], ["Si", 0.3337, 0.4985, 0.049], ["Si", 0.501, 0.8348, 0.0491], ["Si", 0.5001, 0.3336, 0.0477], ["Si", 0.6668, 0.6661, 0.0487], ["Si", 0.834, 0.0006, 0.0495], ["Si", 0.6653, 0.1667, 0.0481], ["Si", 0.8324, 0.4989, 0.0489], ["Si", 0.0007, 0.8346, 0.0491], ["Si", 0.9994, 0.3333, 0.0486], ["C", 0.1667, 0.5, 0.0609], ["C", 0.3333, 0.8333, 0.0609], ["C", 0.1667, 1.0, 0.0609], ["C", 0.3333, 0.3333, 0.0609], ["C", 0.5, 0.6667, 0.0609], ["C", 0.5, 0.1667, 0.0609], ["C", 0.6667, 0.5, 0.0609], ["C", 0.8333, 0.8333, 0.0609], ["C", 0.6667, 1.0, 0.0609], ["C", 0.8333, 0.3333, 0.0609], ["C", 0.0, 0.6667, 0.0609], ["C", 0.0, 0.1667, 0.0609], ["Si", 0.1667, 0.5, 0.0977], ["Si", 0.3333, 0.8333, 0.0977], ["Si", 0.1667, 1.0, 0.0977], ["Si", 0.3333, 0.3333, 0.0977], ["Si", 0.5, 0.6667, 0.0977], ["Si", 0.5, 0.1667, 0.0977], ["Si", 0.6667, 0.5, 0.0977], ["Si", 0.8333, 0.8333, 0.0977], ["Si", 0.6667, 1.0, 0.0977], ["Si", 0.8333, 0.3333, 0.0977], ["Si", 0.0, 0.6667, 0.0977], ["Si", 0.0, 0.1667, 0.0977], ["C", 0.1667, 0.6667, 0.1099], ["C", 0.3333, 0.0, 0.1099], ["C", 0.1667, 0.1667, 0.1099], ["C", 0.3333, 0.5, 0.1099], ["C", 0.5, 0.8333, 0.1099], ["C", 0.5, 0.3333, 0.1099], ["C", 0.6667, 0.6667, 0.1099], ["C", 0.8333, 0.0, 0.1099], ["C", 0.6667, 0.1667, 0.1099], ["C", 0.8333, 0.5, 0.1099], ["C", 0.0, 0.8333, 0.1099], ["C", 0.0, 0.3333, 0.1099], ["Si", 0.1667, 0.6667, 0.1465], ["Si", 0.3333, 0.0, 0.1465], ["Si", 0.1667, 0.1667, 0.1465], ["Si", 0.3333, 0.5, 0.1465], ["Si", 0.5, 0.8333, 0.1465], ["Si", 0.5, 0.3333, 0.1465], ["Si", 0.6667, 0.6667, 0.1465], ["Si", 0.8333, 0.0, 0.1465], ["Si", 0.6667, 0.1667, 0.1465], ["Si", 0.8333, 0.5, 0.1465], ["Si", 0.0, 0.8333, 0.1465], ["Si", 0.0, 0.3333, 0.1465], ["C", 1.0, 0.5, 0.1586], ["C", 0.1667, 0.8333, 0.1586], ["C", 0.0, 0.0, 0.1586], ["C", 0.1667, 0.3333, 0.1586], ["C", 0.3333, 0.6667, 0.1586], ["C", 0.3333, 0.1667, 0.1586], ["C", 0.5, 0.5, 0.1586], ["C", 0.6667, 0.8333, 0.1586], ["C", 0.5, 1.0, 0.1586], ["C", 0.6667, 0.3333, 0.1586], ["C", 0.8333, 0.6667, 0.1586], ["C", 0.8333, 0.1667, 0.1586], ["Si", 1.0, 0.5, 0.1953], ["Si", 0.1667, 0.8333, 0.1953], ["Si", 0.0, 0.0, 0.1953], ["Si", 0.1667, 0.3333, 0.1953], ["Si", 0.3333, 0.6667, 0.1953], ["Si", 0.3333, 0.1667, 0.1953], ["Si", 0.5, 0.5, 0.1953], ["Si", 0.6667, 0.8333, 0.1953], ["Si", 0.5, 1.0, 0.1953], ["Si", 0.6667, 0.3333, 0.1953], ["Si", 0.8333, 0.6667, 0.1953], ["Si", 0.8333, 0.1667, 0.1953], ["C", 0.1667, 0.6667, 0.2076], ["C", 0.3333, 0.0, 0.2076], ["C", 0.1667, 0.1667, 0.2076], ["C", 0.3333, 0.5, 0.2076], ["C", 0.5, 0.8333, 0.2076], ["C", 0.5, 0.3333, 0.2076], ["C", 0.6667, 0.6667, 0.2076], ["C", 0.8333, 0.0, 0.2076], ["C", 0.6667, 0.1667, 0.2076], ["C", 0.8333, 0.5, 0.2076], ["C", 0.0, 0.8333, 0.2076], ["C", 0.0, 0.3333, 0.2076], ["H", 0.1667, 0.6667, 0.2283], ["H", 0.3333, 0.0, 0.2283], ["H", 0.1667, 0.1667, 0.2283], ["H", 0.3333, 0.5, 0.2283], ["H", 0.5, 0.8333, 0.2283], ["H", 0.5, 0.3333, 0.2283], ["H", 0.6667, 0.6667, 0.2283], ["H", 0.8333, 0.0, 0.2283], ["H", 0.6667, 0.1667, 0.2283], ["H", 0.8333, 0.5, 0.2283], ["H", 0.0, 0.8333, 0.2283], ["H", 0.0, 0.3333, 0.2283], ["O", 0.0418, 0.0372, 0.6759], ["O", 0.4555, 0.7227, 0.8606], ["Ba", 0.822, 0.8088, 0.7967], ["Ba", 0.6729, 0.3202, 0.5815], ["O", 0.5494, 0.9412, 0.6965], ["Ba", 0.3487, 0.7887, 0.7274], ["O", 0.1634, 0.3472, 0.9679], ["Si", 0.3145, 0.4636, 0.708], ["O", 0.4771, 0.5925, 0.7001], ["O", 0.6491, 0.245, 0.8682], ["O", 0.33, 0.8988, 0.7736], ["Si", 0.6742, 0.2612, 0.6461], ["O", 0.6519, 0.2151, 0.7151], ["O", 0.9572, 0.4907, 0.5623], ["O", 0.8696, 0.7791, 0.6533], ["O", 0.834, 0.1487, 0.9694], ["O", 0.8264, 0.1845, 0.5642], ["O", 0.7828, 0.6129, 0.5614], ["O", 0.4401, 0.0394, 0.8968], ["Ba", 0.0092, 0.2543, 0.6611], ["O", 0.6428, 0.0026, 0.8736], ["O", 0.8827, 0.4699, 0.7785], ["O", 0.014, 0.4551, 0.8229], ["O", 0.9434, 0.0226, 0.6274], ["O", 0.9118, 0.5824, 0.709], ["Ba", 0.9313, 0.7824, 0.5936], ["O", 0.4305, 0.6844, 0.9136], ["Ba", 0.7377, 0.8329, 0.6922], ["Ba", 0.7059, 0.6971, 0.9318], ["Si", 0.034, 0.5359, 0.7965], ["O", 0.9811, 0.0047, 0.969], ["O", 0.7864, 0.5767, 0.8142], ["O", 0.985, 0.9948, 0.5652], ["Ba", 0.3413, 0.906, 0.6027], ["O", 0.3568, 0.6714, 0.5635], ["O", 0.0801, 0.7295, 0.7489], ["O", 0.3278, 0.3886, 0.7783], ["Ba", 0.32, 0.0921, 0.6747], ["Ba", 0.0158, 0.6413, 0.6595], ["O", 0.6663, 0.7586, 0.8817], ["O", 0.5847, 0.3196, 0.663], ["Si", 0.0039, 0.744, 0.7213], ["Si", 0.731, 0.4433, 0.7942], ["O", 0.4942, 0.5233, 0.5632], ["Ba", 0.8061, 0.2073, 0.8336], ["Ba", 0.6427, 0.4726, 0.8575], ["O", 0.6587, 0.2825, 0.8056], ["O", 0.2849, 0.5093, 0.7379], ["Ba", 0.1079, 0.4808, 0.5969], ["Si", 0.529, 0.0724, 0.8703], ["Ba", 0.3092, 0.8312, 0.9273], ["Si", 0.8411, 0.0102, 0.9568], ["Si", 0.4891, 0.486, 0.7923], ["Si", 0.9908, 0.6622, 0.956], ["Ba", 0.0789, 0.0853, 0.7304], ["Ba", 0.199, 0.1868, 0.5972], ["Ba", 0.6156, 0.4325, 0.7093], ["O", 0.4475, 0.0093, 0.8425], ["Si", 0.1562, 0.8319, 0.7747], ["O", 0.1579, 0.8303, 0.5656], ["Ba", 0.734, 0.0063, 0.5992], ["O", 0.1706, 0.3428, 0.5636], ["O", 0.6986, 0.8599, 0.9696], ["O", 0.1012, 0.7126, 0.7991], ["O", 0.2211, 0.6833, 0.6318], ["O", 0.4564, 0.485, 0.8872], ["O", 0.327, 0.1627, 0.9666], ["O", 0.4678, 0.4055, 0.8195], ["O", 0.509, 0.5207, 0.9666], ["O", 0.0, 0.5244, 0.9685], ["O", 0.7198, 0.1686, 0.667], ["Ba", 0.9227, 0.3701, 0.7319], ["O", 0.8972, 0.8076, 0.7277], ["O", 0.5201, 0.0085, 0.5644], ["O", 0.1397, 0.8051, 0.9687], ["O", 0.6489, 0.8105, 0.5616], ["O", 0.5378, 0.6546, 0.7916], ["O", 0.6793, 0.3387, 0.9671], ["O", 0.5246, 0.7072, 0.6048], ["O", 0.6107, 0.4573, 0.7748], ["O", 0.1887, 0.4698, 0.6913], ["O", 0.1068, 0.9499, 0.7791], ["Si", 0.5038, 0.6714, 0.5749], ["O", 0.8278, 0.3831, 0.6329], ["Ba", 0.3789, 0.1361, 0.8069], ["Si", 0.208, 0.4184, 0.7646], ["O", 0.3106, 0.3084, 0.7083], ["O", 0.1664, 0.5312, 0.7793], ["O", 0.2106, 0.3653, 0.6298], ["O", 0.8536, 0.6688, 0.9698], ["Ba", 0.3878, 0.5961, 0.6474], ["Ba", 0.3853, 0.7592, 0.8139], ["Ba", 0.6785, 0.1866, 0.9315], ["O", 0.5741, 0.1466, 0.6234], ["O", 0.8322, 0.1122, 0.707], ["O", 0.8195, 0.9983, 0.9269], ["O", 0.1432, 0.9467, 0.6367], ["Ba", 0.3109, 0.3274, 0.9347], ["O", 0.0624, 0.2712, 0.7588], ["Si", 0.4789, 0.6439, 0.8875], ["O", 0.9882, 0.6742, 0.9259], ["Si", 0.6334, 0.8583, 0.8612], ["Si", 0.9983, 0.9457, 0.6485], ["Si", 0.6816, 0.1068, 0.6975], ["O", 0.3772, 0.1865, 0.5643], ["O", 0.7106, 0.898, 0.8335], ["O", 0.1481, 0.8485, 0.7039], ["O", 0.4955, 0.9867, 0.9659]]}, "structure_after_r2scan": {"lattice_angstrom": [[9.228, 5.328, 0.0], [-9.228, 5.328, 0.0], [0.0, 0.0, 51.562]], "sites_fractional": [["Si", 0.9941, 0.4969, 0.5322], ["Si", 0.1645, 0.8319, 0.5339], ["Si", 0.9968, 0.9985, 0.534], ["Si", 0.1657, 0.3342, 0.5326], ["Si", 0.3342, 0.6671, 0.5307], ["Si", 0.3383, 0.1651, 0.5338], ["Si", 0.4983, 0.5041, 0.5309], ["Si", 0.6659, 0.8328, 0.5293], ["Si", 0.501, 0.9997, 0.5331], ["Si", 0.6662, 0.3345, 0.5212], ["Si", 0.8229, 0.6578, 0.5316], ["Si", 0.8362, 0.1728, 0.5328], ["C", 0.1651, 0.6655, 0.5207], ["C", 0.3331, 0.9981, 0.5205], ["C", 0.1679, 0.1652, 0.5213], ["C", 0.3318, 0.4997, 0.5189], ["C", 0.4994, 0.8345, 0.5189], ["C", 0.4986, 0.3361, 0.5195], ["C", 0.6641, 0.6661, 0.518], ["C", 0.8329, 0.0026, 0.5203], ["C", 0.666, 0.1664, 0.5191], ["C", 0.8332, 0.5004, 0.5174], ["C", 0.9956, 0.8297, 0.5211], ["C", 0.0001, 0.3343, 0.5194], ["Si", 0.1667, 0.6663, 0.4834], ["Si", 0.3322, 0.9987, 0.4837], ["Si", 0.1664, 0.1653, 0.484], ["Si", 0.3328, 0.5002, 0.4827], ["Si", 0.499, 0.8334, 0.4826], ["Si", 0.4982, 0.3339, 0.4818], ["Si", 0.6662, 0.6669, 0.4822], ["Si", 0.8343, 0.001, 0.4832], ["Si", 0.6667, 0.1653, 0.4819], ["Si", 0.8348, 0.5012, 0.4812], ["Si", 0.9993, 0.8333, 0.4838], ["Si", 0.0005, 0.3334, 0.4831], ["C", 0.1667, 0.5, 0.4706], ["C", 0.3333, 0.8333, 0.4706], ["C", 0.1667, 1.0, 0.4706], ["C", 0.3333, 0.3333, 0.4706], ["C", 0.5, 0.6667, 0.4706], ["C", 0.5, 0.1667, 0.4706], ["C", 0.6667, 0.5, 0.4706], ["C", 0.8333, 0.8333, 0.4706], ["C", 0.6667, 1.0, 0.4706], ["C", 0.8333, 0.3333, 0.4706], ["C", 0.0, 0.6667, 0.4706], ["C", 0.0, 0.1667, 0.4706], ["Si", 0.1667, 0.5, 0.4338], ["Si", 0.3333, 0.8333, 0.4338], ["Si", 0.1667, 1.0, 0.4338], ["Si", 0.3333, 0.3333, 0.4338], ["Si", 0.5, 0.6667, 0.4338], ["Si", 0.5, 0.1667, 0.4338], ["Si", 0.6667, 0.5, 0.4338], ["Si", 0.8333, 0.8333, 0.4338], ["Si", 0.6667, 1.0, 0.4338], ["Si", 0.8333, 0.3333, 0.4338], ["Si", 0.0, 0.6667, 0.4338], ["Si", 0.0, 0.1667, 0.4338], ["C", 0.1667, 0.6667, 0.4216], ["C", 0.3333, 0.0, 0.4216], ["C", 0.1667, 0.1667, 0.4216], ["C", 0.3333, 0.5, 0.4216], ["C", 0.5, 0.8333, 0.4216], ["C", 0.5, 0.3333, 0.4216], ["C", 0.6667, 0.6667, 0.4216], ["C", 0.8333, 0.0, 0.4216], ["C", 0.6667, 0.1667, 0.4216], ["C", 0.8333, 0.5, 0.4216], ["C", 0.0, 0.8333, 0.4216], ["C", 0.0, 0.3333, 0.4216], ["Si", 0.1667, 0.6667, 0.385], ["Si", 0.3333, 0.0, 0.385], ["Si", 0.1667, 0.1667, 0.385], ["Si", 0.3333, 0.5, 0.385], ["Si", 0.5, 0.8333, 0.385], ["Si", 0.5, 0.3333, 0.385], ["Si", 0.6667, 0.6667, 0.385], ["Si", 0.8333, 0.0, 0.385], ["Si", 0.6667, 0.1667, 0.385], ["Si", 0.8333, 0.5, 0.385], ["Si", 0.0, 0.8333, 0.385], ["Si", 0.0, 0.3333, 0.385], ["C", 1.0, 0.5, 0.3729], ["C", 0.1667, 0.8333, 0.3729], ["C", 0.0, 0.0, 0.3729], ["C", 0.1667, 0.3333, 0.3729], ["C", 0.3333, 0.6667, 0.3729], ["C", 0.3333, 0.1667, 0.3729], ["C", 0.5, 0.5, 0.3729], ["C", 0.6667, 0.8333, 0.3729], ["C", 0.5, 1.0, 0.3729], ["C", 0.6667, 0.3333, 0.3729], ["C", 0.8333, 0.6667, 0.3729], ["C", 0.8333, 0.1667, 0.3729], ["Si", 1.0, 0.5, 0.3362], ["Si", 0.1667, 0.8333, 0.3362], ["Si", 0.0, 0.0, 0.3362], ["Si", 0.1667, 0.3333, 0.3362], ["Si", 0.3333, 0.6667, 0.3362], ["Si", 0.3333, 0.1667, 0.3362], ["Si", 0.5, 0.5, 0.3362], ["Si", 0.6667, 0.8333, 0.3362], ["Si", 0.5, 1.0, 0.3362], ["Si", 0.6667, 0.3333, 0.3362], ["Si", 0.8333, 0.6667, 0.3362], ["Si", 0.8333, 0.1667, 0.3362], ["C", 0.1667, 0.6667, 0.3239], ["C", 0.3333, 0.0, 0.3239], ["C", 0.1667, 0.1667, 0.3239], ["C", 0.3333, 0.5, 0.3239], ["C", 0.5, 0.8333, 0.3239], ["C", 0.5, 0.3333, 0.3239], ["C", 0.6667, 0.6667, 0.3239], ["C", 0.8333, 0.0, 0.3239], ["C", 0.6667, 0.1667, 0.3239], ["C", 0.8333, 0.5, 0.3239], ["C", 0.0, 0.8333, 0.3239], ["C", 0.0, 0.3333, 0.3239], ["H", 0.1667, 0.6667, 0.3032], ["H", 0.3333, 0.0, 0.3032], ["H", 0.1667, 0.1667, 0.3032], ["H", 0.3333, 0.5, 0.3032], ["H", 0.5, 0.8333, 0.3032], ["H", 0.5, 0.3333, 0.3032], ["H", 0.6667, 0.6667, 0.3032], ["H", 0.8333, 0.0, 0.3032], ["H", 0.6667, 0.1667, 0.3032], ["H", 0.8333, 0.5, 0.3032], ["H", 0.0, 0.8333, 0.3032], ["H", 0.0, 0.3333, 0.3032], ["Si", 0.9975, 0.4984, 0.0004], ["Si", 0.167, 0.8348, 0.0003], ["Si", 0.0015, 0.0033, 0.0008], ["Si", 0.1643, 0.334, 0.9985], ["Si", 0.3343, 0.6645, 0.007], ["Si", 0.334, 0.1676, 0.9975], ["Si", 0.5028, 0.5014, 0.9978], ["Si", 0.6721, 0.8352, 0.0014], ["Si", 0.4971, 0.9977, 0.9973], ["Si", 0.6661, 0.3338, 0.9978], ["Si", 0.8359, 0.666, 0.0015], ["Si", 0.8318, 0.1659, 0.0012], ["C", 0.167, 0.6665, 0.0125], ["C", 0.3336, 0.9995, 0.0111], ["C", 0.1678, 0.1688, 0.0116], ["C", 0.3343, 0.4982, 0.012], ["C", 0.502, 0.8334, 0.0117], ["C", 0.5004, 0.3346, 0.011], ["C", 0.6686, 0.6669, 0.0118], ["C", 0.8347, 0.0015, 0.0137], ["C", 0.6636, 0.1644, 0.0112], ["C", 0.8331, 0.4991, 0.0127], ["C", 0.0017, 0.8355, 0.0125], ["C", 0.9985, 0.3338, 0.0119], ["Si", 0.1662, 0.6665, 0.0496], ["Si", 0.3337, 0.0008, 0.048], ["Si", 0.167, 0.1671, 0.0481], ["Si", 0.3336, 0.4984, 0.0491], ["Si", 0.5009, 0.8342, 0.0493], ["Si", 0.5002, 0.3336, 0.0477], ["Si", 0.6671, 0.6659, 0.0486], ["Si", 0.834, 0.0004, 0.0494], ["Si", 0.6652, 0.1664, 0.048], ["Si", 0.8323, 0.4986, 0.0488], ["Si", 0.0008, 0.8346, 0.0489], ["Si", 0.9991, 0.333, 0.0486], ["C", 0.1667, 0.5, 0.0609], ["C", 0.3333, 0.8333, 0.0609], ["C", 0.1667, 1.0, 0.0609], ["C", 0.3333, 0.3333, 0.0609], ["C", 0.5, 0.6667, 0.0609], ["C", 0.5, 0.1667, 0.0609], ["C", 0.6667, 0.5, 0.0609], ["C", 0.8333, 0.8333, 0.0609], ["C", 0.6667, 1.0, 0.0609], ["C", 0.8333, 0.3333, 0.0609], ["C", 0.0, 0.6667, 0.0609], ["C", 0.0, 0.1667, 0.0609], ["Si", 0.1667, 0.5, 0.0977], ["Si", 0.3333, 0.8333, 0.0977], ["Si", 0.1667, 1.0, 0.0977], ["Si", 0.3333, 0.3333, 0.0977], ["Si", 0.5, 0.6667, 0.0977], ["Si", 0.5, 0.1667, 0.0977], ["Si", 0.6667, 0.5, 0.0977], ["Si", 0.8333, 0.8333, 0.0977], ["Si", 0.6667, 1.0, 0.0977], ["Si", 0.8333, 0.3333, 0.0977], ["Si", 0.0, 0.6667, 0.0977], ["Si", 0.0, 0.1667, 0.0977], ["C", 0.1667, 0.6667, 0.1099], ["C", 0.3333, 0.0, 0.1099], ["C", 0.1667, 0.1667, 0.1099], ["C", 0.3333, 0.5, 0.1099], ["C", 0.5, 0.8333, 0.1099], ["C", 0.5, 0.3333, 0.1099], ["C", 0.6667, 0.6667, 0.1099], ["C", 0.8333, 0.0, 0.1099], ["C", 0.6667, 0.1667, 0.1099], ["C", 0.8333, 0.5, 0.1099], ["C", 0.0, 0.8333, 0.1099], ["C", 0.0, 0.3333, 0.1099], ["Si", 0.1667, 0.6667, 0.1465], ["Si", 0.3333, 0.0, 0.1465], ["Si", 0.1667, 0.1667, 0.1465], ["Si", 0.3333, 0.5, 0.1465], ["Si", 0.5, 0.8333, 0.1465], ["Si", 0.5, 0.3333, 0.1465], ["Si", 0.6667, 0.6667, 0.1465], ["Si", 0.8333, 0.0, 0.1465], ["Si", 0.6667, 0.1667, 0.1465], ["Si", 0.8333, 0.5, 0.1465], ["Si", 0.0, 0.8333, 0.1465], ["Si", 0.0, 0.3333, 0.1465], ["C", 1.0, 0.5, 0.1586], ["C", 0.1667, 0.8333, 0.1586], ["C", 0.0, 0.0, 0.1586], ["C", 0.1667, 0.3333, 0.1586], ["C", 0.3333, 0.6667, 0.1586], ["C", 0.3333, 0.1667, 0.1586], ["C", 0.5, 0.5, 0.1586], ["C", 0.6667, 0.8333, 0.1586], ["C", 0.5, 1.0, 0.1586], ["C", 0.6667, 0.3333, 0.1586], ["C", 0.8333, 0.6667, 0.1586], ["C", 0.8333, 0.1667, 0.1586], ["Si", 1.0, 0.5, 0.1953], ["Si", 0.1667, 0.8333, 0.1953], ["Si", 0.0, 0.0, 0.1953], ["Si", 0.1667, 0.3333, 0.1953], ["Si", 0.3333, 0.6667, 0.1953], ["Si", 0.3333, 0.1667, 0.1953], ["Si", 0.5, 0.5, 0.1953], ["Si", 0.6667, 0.8333, 0.1953], ["Si", 0.5, 1.0, 0.1953], ["Si", 0.6667, 0.3333, 0.1953], ["Si", 0.8333, 0.6667, 0.1953], ["Si", 0.8333, 0.1667, 0.1953], ["C", 0.1667, 0.6667, 0.2076], ["C", 0.3333, 0.0, 0.2076], ["C", 0.1667, 0.1667, 0.2076], ["C", 0.3333, 0.5, 0.2076], ["C", 0.5, 0.8333, 0.2076], ["C", 0.5, 0.3333, 0.2076], ["C", 0.6667, 0.6667, 0.2076], ["C", 0.8333, 0.0, 0.2076], ["C", 0.6667, 0.1667, 0.2076], ["C", 0.8333, 0.5, 0.2076], ["C", 0.0, 0.8333, 0.2076], ["C", 0.0, 0.3333, 0.2076], ["H", 0.1667, 0.6667, 0.2283], ["H", 0.3333, 0.0, 0.2283], ["H", 0.1667, 0.1667, 0.2283], ["H", 0.3333, 0.5, 0.2283], ["H", 0.5, 0.8333, 0.2283], ["H", 0.5, 0.3333, 0.2283], ["H", 0.6667, 0.6667, 0.2283], ["H", 0.8333, 0.0, 0.2283], ["H", 0.6667, 0.1667, 0.2283], ["H", 0.8333, 0.5, 0.2283], ["H", 0.0, 0.8333, 0.2283], ["H", 0.0, 0.3333, 0.2283], ["O", 0.064, 0.045, 0.6754], ["O", 0.4598, 0.6897, 0.8594], ["Ba", 0.8363, 0.7832, 0.7957], ["Ba", 0.6846, 0.3235, 0.5814], ["O", 0.5626, 0.9393, 0.6951], ["Ba", 0.3594, 0.779, 0.7251], ["O", 0.1648, 0.3498, 0.9679], ["Si", 0.331, 0.4615, 0.7082], ["O", 0.4914, 0.5961, 0.7008], ["O", 0.6487, 0.2078, 0.869], ["O", 0.3428, 0.8717, 0.7729], ["Si", 0.6853, 0.2735, 0.6471], ["O", 0.667, 0.2108, 0.7157], ["O", 0.961, 0.4919, 0.5626], ["O", 0.8878, 0.7904, 0.6523], ["O", 0.8327, 0.1462, 0.9691], ["O", 0.8287, 0.1868, 0.5638], ["O", 0.7865, 0.6159, 0.5617], ["O", 0.4383, 0.9928, 0.8965], ["Ba", 0.0176, 0.2595, 0.6604], ["O", 0.6489, 0.9666, 0.8732], ["O", 0.8981, 0.4414, 0.7789], ["O", 0.0185, 0.4256, 0.8243], ["O", 0.9546, 0.0357, 0.6281], ["O", 0.9255, 0.5742, 0.7087], ["Ba", 0.9453, 0.7814, 0.5928], ["O", 0.4311, 0.64, 0.9121], ["Ba", 0.7522, 0.831, 0.6917], ["Ba", 0.7028, 0.6921, 0.933], ["Si", 0.0467, 0.506, 0.7977], ["O", 0.9798, 0.0025, 0.9688], ["O", 0.7994, 0.5508, 0.8138], ["O", 0.9839, 0.9937, 0.5656], ["Ba", 0.3517, 0.9219, 0.6014], ["O", 0.3603, 0.6727, 0.5633], ["O", 0.0874, 0.7078, 0.7493], ["O", 0.3465, 0.3621, 0.7756], ["Ba", 0.3469, 0.1011, 0.6712], ["Ba", 0.019, 0.6431, 0.6593], ["O", 0.6682, 0.7195, 0.8806], ["O", 0.6094, 0.3396, 0.6657], ["Si", 0.0149, 0.7327, 0.7221], ["Si", 0.7462, 0.4152, 0.7945], ["O", 0.4948, 0.522, 0.5632], ["Ba", 0.8161, 0.1775, 0.8364], ["Ba", 0.6556, 0.4443, 0.8573], ["O", 0.6731, 0.2561, 0.8067], ["O", 0.299, 0.5007, 0.7385], ["Ba", 0.1275, 0.5015, 0.596], ["Si", 0.5324, 0.0333, 0.8707], ["Ba", 0.312, 0.794, 0.929], ["Si", 0.8396, 0.007, 0.9569], ["Si", 0.5054, 0.4585, 0.7907], ["Si", 0.9948, 0.6613, 0.9561], ["Ba", 0.1022, 0.074, 0.7276], ["Ba", 0.2039, 0.1949, 0.5961], ["Ba", 0.6289, 0.4292, 0.7136], ["O", 0.4565, 0.9736, 0.8422], ["Si", 0.1694, 0.8052, 0.7755], ["O", 0.1634, 0.8294, 0.5654], ["Ba", 0.7481, 0.0052, 0.597], ["O", 0.1694, 0.3463, 0.5636], ["O", 0.6966, 0.8579, 0.9696], ["O", 0.1168, 0.6832, 0.7993], ["O", 0.2326, 0.6997, 0.633], ["O", 0.4513, 0.4434, 0.883], ["O", 0.3301, 0.1627, 0.9668], ["O", 0.481, 0.3803, 0.8182], ["O", 0.5064, 0.5193, 0.9668], ["O", 0.0026, 0.5235, 0.9687], ["O", 0.7282, 0.1731, 0.6666], ["Ba", 0.9451, 0.3634, 0.7312], ["O", 0.9067, 0.7948, 0.7287], ["O", 0.5259, 0.0098, 0.5641], ["O", 0.1431, 0.8041, 0.9685], ["O", 0.6497, 0.8088, 0.5614], ["O", 0.5549, 0.6271, 0.7892], ["O", 0.6769, 0.3372, 0.967], ["O", 0.5258, 0.7051, 0.6047], ["O", 0.6279, 0.4276, 0.774], ["O", 0.203, 0.4673, 0.6921], ["O", 0.1229, 0.9237, 0.7815], ["Si", 0.5058, 0.6706, 0.5747], ["O", 0.8373, 0.388, 0.6327], ["Ba", 0.3914, 0.1081, 0.8085], ["Si", 0.2249, 0.3967, 0.7641], ["O", 0.3318, 0.309, 0.7078], ["O", 0.1808, 0.4987, 0.7818], ["O", 0.2184, 0.3787, 0.6294], ["O", 0.8572, 0.6683, 0.9694], ["Ba", 0.396, 0.6078, 0.6482], ["Ba", 0.4043, 0.7347, 0.8125], ["Ba", 0.6623, 0.1708, 0.9336], ["O", 0.5683, 0.1621, 0.6258], ["O", 0.8444, 0.1081, 0.7053], ["O", 0.8163, 0.9924, 0.9268], ["O", 0.1591, 0.9636, 0.6345], ["Ba", 0.3114, 0.3244, 0.9358], ["O", 0.0798, 0.252, 0.7567], ["Si", 0.4794, 0.6033, 0.8854], ["O", 0.9964, 0.6686, 0.9258], ["Si", 0.6376, 0.8227, 0.8604], ["Si", 0.0156, 0.958, 0.6477], ["Si", 0.6941, 0.1056, 0.6968], ["O", 0.3768, 0.1826, 0.5643], ["O", 0.7162, 0.8639, 0.8328], ["O", 0.159, 0.8448, 0.7054], ["O", 0.4898, 0.9755, 0.9662]]}, "definitions": "The barrier for holes is the channel's valence edge less the insulator's, and that for electrons is the insulator's conduction edge less the channel's. By our own rule, the glass's valence edge passes over one filled level for every 20 anions, which in oxides usually puts it 0.2 to 0.7 eV under the highest, and with nitrogen can put it further. Its conduction edge passes over up to as many empty levels that are spread over fewer than ten atoms.", "run_times": ["r²SCAN and HSE06 on the channel's crystal (8 atoms): 8 s on 16 vCPUs (Intel Xeon).", "melt, quench and vibrations of the glass with PET-MAD, 6 runs (101 atoms): 2,441 to 2,555 s each on 4 vCPUs (AMD EPYC).", "r²SCAN relaxation of the glass in the DFT code, 6 runs (101 atoms): 226 to 687 s each on 16 vCPUs (AMD EPYC, Intel Xeon).", "levels of the glass in the DFT code, once with HSE06 and twice with dielectric-dependent PBE0, 6 runs (101 atoms): 217 to 261 s each on 16 vCPUs (AMD EPYC).", "melt and quench of the insulator on the channel with PET-MAD, 10 runs (276 atoms): 920 to 2,690 s each on 16 vCPUs (AMD EPYC, Intel Xeon).", "r²SCAN relaxation of the stack in the DFT code, 10 runs (372 atoms): 213 to 1,163 s each on 16 vCPUs (AMD EPYC, Intel Xeon)."]}